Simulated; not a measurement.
{"series": "Binding of C₂H₇NO, to give Co(III) with n × ethanolamine, at a net charge of +3", "what_changes": "the number of ligands, n", "about": "These values are gathered from the members' own records, and the series may have further members that aren't given here. A pair of members is compared in the methods that have both. The methods disagree on it if two put it in opposite orders, each by more than any stated margin, and it's otherwise too close to tell if one is within that margin. Signs are counted likewise. A percentage is null where the mean size is within the margin. Agreement between methods doesn't show that they're right.", "quantities": [{"quantity": "log₁₀ K of binding, with 12 outer waters", "methods_and_checks": ["Single points in def2-TZVPD and SMD water, with any CCSD(T) in a local approximation (DLPNO) and near its basis limit, on B3LYP-D4's structures and vibrations of the lowest forms that a learned potential proposed, at 25 °C. Any CCSD(T) has ωB97M-V's outer waters. All methods share their arrangements, which scatter by about 6 kJ/mol a solute, so small differences between members may be chance. Against 553 binding constants that were measured, or follow from measured constants, ωB97M-V's values with 12 outer waters were 2.5 powers of ten off on average (50% of their mean size), with a mean error of +1.8. The other methods' average misses were: PBE0-D3(BJ) 3.3, r²SCAN-D4 2.9, CCSD(T) 2.5 (on 131). Between like-charged cases that differ only in the ion or the ligand, the 2741 changes were off by 67% of their measured mean size, and 92% of the 1754 of a power of ten or more had the right sign. Within one oxidation state, the 2708 changes were off by 67% of their measured mean size, and 92% of the 1736 of a power of ten or more had the right sign. The check of ωB97M-V, whose marks were 2 powers of ten, 50% and 85%, was missed."], "members": [{"member": "n = 1", "note": "[Co(H₂O)₆]³⁺ + C₂H₇NO ⇌ [Co(C₂H₇NO)(H₂O)₄]³⁺ + 2 H₂O.", "ωB97M-V": 11.7, "PBE0-D3(BJ)": 12.6, "r²SCAN-D4": 11.7, "CCSD(T)": 14.1}, {"member": "n = 2", "note": "[Co(C₂H₇NO)(H₂O)₄]³⁺ + C₂H₇NO ⇌ [Co(C₂H₇NO)₂(H₂O)₂]³⁺ + 2 H₂O.", "ωB97M-V": 12.1, "PBE0-D3(BJ)": 12.6, "r²SCAN-D4": 11.8, "CCSD(T)": 13.9}], "agreement": {"margin": 0.5, "all methods": {"on_each_member's_sign": {"agree": 2, "disagree": 0}, "on_each_pair's_order": {"agree": 0, "disagree": 0, "too_close_to_tell": 1}}, "PBE0-D3(BJ) against ωB97M-V": {"on_each_member's_sign": {"agree": 2, "disagree": 0}, "on_each_pair's_order": {"agree": 0, "disagree": 0, "too_close_to_tell": 1}, "mean_difference": 0.7, "mean_absolute_difference_as_percent_of_the_mean_size": 5.9, "mean_absolute_difference_in_changes_between_members_as_percent_of_their_mean_size": null}, "r²SCAN-D4 against ωB97M-V": {"on_each_member's_sign": {"agree": 2, "disagree": 0}, "on_each_pair's_order": {"agree": 0, "disagree": 0, "too_close_to_tell": 1}, "mean_difference": -0.15, "mean_absolute_difference_as_percent_of_the_mean_size": 1.3, "mean_absolute_difference_in_changes_between_members_as_percent_of_their_mean_size": null}, "CCSD(T) against ωB97M-V": {"on_each_member's_sign": {"agree": 2, "disagree": 0}, "on_each_pair's_order": {"agree": 0, "disagree": 0, "too_close_to_tell": 1}, "mean_difference": 2.1, "mean_absolute_difference_as_percent_of_the_mean_size": 17.6, "mean_absolute_difference_in_changes_between_members_as_percent_of_their_mean_size": null}}}, {"quantity": "log₁₀ K of binding, with no outer waters", "methods_and_checks": ["Single points in def2-TZVPD and SMD water, with any CCSD(T) in a local approximation (DLPNO) and near its basis limit, on B3LYP-D4's structures and vibrations of the lowest forms that a learned potential proposed, at 25 °C. Each species' form was chosen by ωB97M-V, allowing for outer waters, and so needn't be its lowest without them, or in another method. Against 553 binding constants that were measured, or follow from measured constants, ωB97M-V's values with no outer waters were 9.3 powers of ten off on average (185% of their mean size), with a mean error of +9.3. The other methods' average misses were: PBE0-D3(BJ) 10.0, r²SCAN-D4 10.1, LC-ωPBE-D3(BJ) 10.4, CCSD(T) 9.1 (on 188). Between like-charged cases that differ only in the ion or the ligand, the 2741 changes were off by 121% of their measured mean size, and 93% of the 1754 of a power of ten or more had the right sign. Within one oxidation state, the 2708 changes were off by 120% of their measured mean size, and 93% of the 1736 of a power of ten or more had the right sign. The check of ωB97M-V, whose marks were 2 powers of ten, 50% and 85%, was missed."], "members": [{"member": "n = 1", "note": "[Co(H₂O)₆]³⁺ + C₂H₇NO ⇌ [Co(C₂H₇NO)(H₂O)₄]³⁺ + 2 H₂O.", "ωB97M-V": 16.2, "PBE0-D3(BJ)": 17.0, "r²SCAN-D4": 16.4, "LC-ωPBE-D3(BJ)": 18.5, "CCSD(T)": 18.6}, {"member": "n = 2", "note": "[Co(C₂H₇NO)(H₂O)₄]³⁺ + C₂H₇NO ⇌ [Co(C₂H₇NO)₂(H₂O)₂]³⁺ + 2 H₂O.", "ωB97M-V": 15.0, "PBE0-D3(BJ)": 15.8, "r²SCAN-D4": 15.4, "LC-ωPBE-D3(BJ)": 17.4, "CCSD(T)": 16.7}], "agreement": {"margin": 0.5, "all methods": {"on_each_member's_sign": {"agree": 2, "disagree": 0}, "on_each_pair's_order": {"agree": 1, "disagree": 0}}, "PBE0-D3(BJ) against ωB97M-V": {"on_each_member's_sign": {"agree": 2, "disagree": 0}, "on_each_pair's_order": {"agree": 1, "disagree": 0}, "mean_difference": 0.8, "mean_absolute_difference_as_percent_of_the_mean_size": 5.1, "mean_absolute_difference_in_changes_between_members_as_percent_of_their_mean_size": 0.0}, "r²SCAN-D4 against ωB97M-V": {"on_each_member's_sign": {"agree": 2, "disagree": 0}, "on_each_pair's_order": {"agree": 1, "disagree": 0}, "mean_difference": 0.3, "mean_absolute_difference_as_percent_of_the_mean_size": 1.9, "mean_absolute_difference_in_changes_between_members_as_percent_of_their_mean_size": 16.7}, "LC-ωPBE-D3(BJ) against ωB97M-V": {"on_each_member's_sign": {"agree": 2, "disagree": 0}, "on_each_pair's_order": {"agree": 1, "disagree": 0}, "mean_difference": 2.35, "mean_absolute_difference_as_percent_of_the_mean_size": 15.1, "mean_absolute_difference_in_changes_between_members_as_percent_of_their_mean_size": 8.3}, "CCSD(T) against ωB97M-V": {"on_each_member's_sign": {"agree": 2, "disagree": 0}, "on_each_pair's_order": {"agree": 1, "disagree": 0}, "mean_difference": 2.05, "mean_absolute_difference_as_percent_of_the_mean_size": 13.1, "mean_absolute_difference_in_changes_between_members_as_percent_of_their_mean_size": 58.3}}}, {"quantity": "the product's shortest bond from the centre to that ligand, in Å", "methods_and_checks": ["B3LYP-D4 in C-PCM water, with no outer waters. Each species' form was chosen by ωB97M-V, allowing for outer waters, and so needn't be its lowest without them, or in another method."], "members": [{"member": "n = 1", "note": "In [Co(C₂H₇NO)(H₂O)₄]³⁺.", "B3LYP-D4": 1.912}, {"member": "n = 2", "note": "In [Co(C₂H₇NO)₂(H₂O)₂]³⁺.", "B3LYP-D4": 1.92}]}]}